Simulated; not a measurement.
{"property": "XPS core-level shifts at a defect", "host": "wurtzite GaN", "formula": "GaN", "space_group": "P6_3mc", "defect": "Be on a site of Ga next to a vacancy of N", "symbol": "Be_Ga–v_N(0)", "charge": 0, "series": ["Core-level shifts of Be in wurtzite GaN", "Core-level shifts of the host's atoms around a guest on a site of Ga next to a vacancy of N in wurtzite GaN"], "method": "Every value is calculated by DFT, and not measured, in the plane-wave PAW program VASP 6.6.1. The cell has 156 sites, on a lattice from r²SCAN in our DFT code, with one mean-value k-point, a cutoff of 410 eV, a finer grid for the density than usual and the PAW files Be_GW, Ga_d_GW and N. The start is the lowest state of this charge in an earlier search of many sites, shapes and spins, in r²SCAN and HSE06. Its relaxation is in the meta-GGA r²SCAN, as a closed shell. That state's bonds, charges and core levels are used to choose at most three atoms, within 5.5 Å of the defect. On that structure, r²SCAN, the screened hybrid HSE06 and the GGA PBEsol give each one's binding energy as the difference of two total energies (ΔSCF), without and with a whole core hole. Its electron leaves the cell, the valence electrons relax, and the atoms and the other core electrons are held. The hole has no spin, and there is no spin–orbit coupling. Such an energy holds a constant of the PAW file, so only its shift is given, from a reference in the same supercell. Our own code aligns each cell with the perfect one by its far atoms' core levels, and takes out the potential of a charged defect's images, as Kumagai and Oba's point charges (Phys. Rev. B 89, 195205) in the crystal's calculated static permittivity. Bader charges are from critic2, with the smooth valence density summed in the whole density's basins, so they can differ from all-electron ones. The warm-ups start from neutral atoms' density, which in a charged cell draws a harmless warning from VASP's mixer (BRMIX).", "definitions": "A positive shift is to a higher binding energy. It's that between two peaks of one sample, with one Fermi level, in the limit of few defects. A defect that moves the Fermi level also moves all the peaks together, which isn't counted. A charged defect's own potential is counted, with no screening by free carriers or by a nearby defect of the other sign. The initial-state part is from the Kohn–Sham core level in the ground state, and the screening part is the rest, which is negative where the electrons screen the hole better than at the reference. The final state is the one that an SCF with a closed shell reached, and there are no satellites, widths or intensities. Few atoms lie beside a dilute defect, so a shift doesn't show that its peak could be seen. A small v is a vacancy.", "lab_check": "This method missed its lab check, whose mark was a mean miss of 25%. On 36 shifts of a host's atom with one or two known bonds changed, r²SCAN's mean miss was 0.63 eV, or 56% of the measured shifts' mean size (59% in HSE06 and 52% in PBEsol). Of the 34 that were measured at 0.3 eV or more, it gave 33 the right sign and 1 almost no shift, but it gave the smaller shift of Si–H in silicon the wrong sign. All are lines of O, C, Si, Ge or As, so no metal's line was checked, and none was measured at a lone defect in a bulk crystal. They are of the same bond at a surface, at an interface or in a film, where its strain, screening and charge differ. Our shift was too large in 13 of the 14 where our defect was charged (mostly O–H), and too small in 15 of the 22 where it was neutral. On 6 shifts between two forms of a guest, mostly in heavily doped or implanted samples, r²SCAN's mean miss was 2.55 eV (89%), with every sign right. Most of that miss is from two shifts in SiO₂ between forms of opposite charge, which it made about 2.5 times too large.", "known_error": "In our tests in r²SCAN, a cell about twice as large moved 35 shifts at 16 charged defects by a mean 0.02 eV (1.5% of their mean size) and at most 0.08, and 12 shifts at 6 neutral ones by a mean 0.04 eV (6%) and at most 0.15, at a deep defect in silicon. A cutoff of 600 eV with harder PAW files for the light elements moved 20 shifts by a mean 0.01 eV (0.7%). Like atoms' core levels in the perfect cells differ by up to 0.04 eV, and mostly by under 0.01, so a shift of under 0.1 eV means little. Searching 61 defects again, with three times the random moves, found a lower state at 7 of their 183 stable charges (4%).", "notes": ["Any electrons in the empty site are counted in its neighbours' Bader charges, and can be shared out unevenly among like atoms, so only their sum is reliable.", "For Be 1s, r²SCAN's initial-state shifts are rough, and so are its screening parts. The whole shifts aren't affected."], "lines": [{"line": "Be 1s", "atom": "Be1", "which": "the defect's own Be", "neighbours_in_r²SCAN": "3 N at 1.70 Å", "Bader_charge_in_r²SCAN_e": 1.7, "against": "the line of Be_Ga(-1) in the same crystal", "shift_eV": {"r²SCAN": 0.7, "HSE06": 0.73, "PBEsol": 0.69}, "agreement_between_methods": "The three methods agree on the sign. They span 0.04 eV, or 6% of their mean size.", "alignment_and_images_included_in_r²SCAN_eV": 0.29, "reference_sites_in_r²SCAN": [{"neighbours": "4 N at 1.82 to 1.83 Å", "Bader_charge_e": 1.71}]}, {"line": "N 1s", "atom": "N3", "which": "the N whose bonds the defect changes most, or one of several such, which is on or near a site of its own, 1.7 Å from the nearest part of the defect", "neighbours_in_r²SCAN": "1 Be at 1.70 Å and 3 Ga at 1.95 to 1.97 Å", "Bader_charge_in_r²SCAN_e": -1.8, "against": "the line of N in the perfect crystal", "shift_eV": {"r²SCAN": -0.23, "HSE06": -0.24, "PBEsol": -0.24}, "agreement_between_methods": "The three methods agree on the sign. They span 0.01 eV, or 4% of their mean size.", "parts_in_r²SCAN_eV": {"initial_state": -0.31, "screening": 0.08}, "alignment_and_images_included_in_r²SCAN_eV": -0.1, "reference_sites_in_r²SCAN": [{"neighbours": "4 Ga at 1.95 Å", "Bader_charge_e": -1.61}]}, {"line": "Ga 2p", "atom": "Ga5", "which": "the Ga whose bonds the defect changes most, or one of several such, which is on or near a site of its own, 1.9 Å from the nearest part of the defect", "neighbours_in_r²SCAN": "3 N at 1.96 Å", "Bader_charge_in_r²SCAN_e": 1.2, "against": "the line of Ga in the perfect crystal", "shift_eV": {"r²SCAN": 0.12, "HSE06": 0.16, "PBEsol": 0.12}, "agreement_between_methods": "The three methods agree on the sign. They span 0.04 eV, or 30% of their mean size.", "parts_in_r²SCAN_eV": {"screening": -0.35}, "alignment_and_images_included_in_r²SCAN_eV": -0.1, "reference_sites_in_r²SCAN": [{"neighbours": "4 N at 1.95 Å", "Bader_charge_e": 1.61}]}], "structure_in_r²SCAN": {"shape": "One Be lies 0.46 Å from a 4-fold site of Ga, with 3 N at 1.70 Å. A 4-fold site of N is empty, 2.42 Å from the Be.", "largest_force_eV_per_Å": 0.02, "triplet_above_the_closed_shell_at_this_structure_and_k_point_eV": 2.77, "nearest_and_most_shifted_atoms": {"columns": "atom, x, y and z (Å from the defect's middle), Bader charge (e), and initial-state shift (eV; Be 1s, Ga 2p and N 1s) from its own site in the perfect crystal, or for one of the defect's own atoms from its reference", "rows": ["Be1 -0.001 -0.001 -1.208 +1.70 +0.47", "N2 1.467 -0.847 -1.376 -1.80 -0.30", "N3 -1.468 -0.849 -1.376 -1.80 -0.31", "N4 0.000 1.695 -1.376 -1.80 -0.30", "Ga5 1.499 -0.866 1.862 +1.20 +0.47", "Ga6 -1.497 -0.867 1.862 +1.21 +0.47", "Ga7 -0.001 1.736 1.861 +1.21 +0.48", "N8 -0.004 -0.002 -4.005 -1.62 -0.10", "Ga9 1.583 -0.914 -3.340 +1.60 -0.02", "Ga10 -0.005 1.829 -3.340 +1.60 -0.01", "Ga11 -1.590 -0.917 -3.338 +1.60 -0.02", "N12 -3.124 -0.002 1.207 -1.60 +0.11", "N13 3.126 -0.002 1.206 -1.60 +0.11", "N14 -1.564 -2.708 1.206 -1.60 +0.11", "N15 1.563 2.713 1.208 -1.60 +0.11", "N16 1.570 -2.708 1.208 -1.60 +0.10"]}, "references": {"Be_Ga(-1)": "One Be lies on a 4-fold site of Ga, with 4 N at 1.82 to 1.83 Å."}, "primitive_cell_Å": ["3.1839 0.0000 0.0000", "-1.5920 2.7574 0.0000", "0.0000 0.0000 5.1846"], "supercell_matrix": [[3, -1, 1], [-2, -3, 2], [1, -2, -2]], "nearest_image_Å": 12.6}, "run_times": ["r²SCAN relaxation in VASP, with core levels and a triplet's single point, 2 runs (155 to 156 atoms): 1,068 to 1,309 s each on 16 vCPUs (AMD EPYC).", "r²SCAN relaxation of the perfect cell in VASP, with core levels (156 atoms): 701 s on 16 vCPUs (AMD EPYC).", "r²SCAN single point in VASP, and its Bader charges in critic2, 3 runs (155 to 156 atoms): 556 to 605 s each on 16 vCPUs (AMD EPYC, Intel Xeon).", "r²SCAN single points without a core hole and with each, in VASP, from a semilocal warm-up, 4 runs (155 to 156 atoms): 855 to 1,632 s each on 16 vCPUs (AMD EPYC, Intel Xeon).", "HSE06 single point without a core hole, in VASP, from a semilocal warm-up, 3 runs (155 to 156 atoms): 2,185 to 3,076 s each on 16 vCPUs (AMD EPYC, Intel Xeon).", "HSE06 single point with a core hole, in VASP, from a semilocal warm-up, 6 runs (155 to 156 atoms): 1,786 to 4,526 s each on 16 vCPUs (AMD EPYC, Intel Xeon).", "PBEsol single points without a core hole and with each, in VASP, from a semilocal warm-up, 4 runs (155 to 156 atoms): 486 to 1,206 s each on 16 vCPUs (AMD EPYC).", "PBEsol single point without a core hole, in VASP, from a semilocal warm-up (156 atoms): 181 s on 16 vCPUs (Intel Xeon)."]}